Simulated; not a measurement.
{"series": "ZrO2 with 2n Al on cation sites and n anion vacancies, in a cell of 32 formula units, as a (001) film at +2% strain", "what_changes": "the number n", "about": "These values are gathered from the members' own records, and the series may have further members that aren't given here. A pair of members is compared in the methods that have both. The methods disagree on it if two put it in opposite orders, each by more than any stated margin, and it's otherwise too close to tell if one is within that margin. Signs are counted likewise. A percentage is null where the mean size is within the margin. Agreement between methods doesn't show that they're right.", "quantities": [{"quantity": "the monoclinic (P2₁/c) phase's energy over that of the polar phase in the film's named orientation, in meV per formula unit", "methods_and_checks": ["DFT, from structures that the learned potential PET-MAD proposed. Each semilocal functional has its own relaxations, and any other method is a single point on those of r²SCAN+rVV10. A film is a bulk cell, strained from its own composition's stress-free polar phase. This phase takes its lowest orientation on that plane in r²SCAN+rVV10, while the polar one that it's set against isn't turned. The other methods mostly keep that orientation, which needn't be their lowest. The nearest checks against measurements follow, for r²SCAN+rVV10. The tetragonal phase's energy over the monoclinic's at 0 K, against the heats of that change in hot HfO2 and ZrO2: 28% too high on 2 values (mark 30%); the change is 98% off. This missed our marks. Whether the dopants with which one lab found a high remanent polarisation (Y, La, Sr, Ba, Nd, Sm and Er) favour polar over monoclinic HfO2, at 6.25%, more than those with a low one (Al, Ga, In, Mg, Co and Ni): 42 of 42 pairs go the right way. This met our marks. The order within either group wasn't tested. Which way HfO2's phases move with more Y, Sr, Ba, Mg or Ce, against experiment: 5 of 6 go the right way. This met our marks. The wrong one is Mg's."], "members": [{"member": "n = 0 (Zr32O64)", "r²SCAN+rVV10": -64.8, "r²SCAN": -81.5, "PBEsol": -83.5, "LDA": -71.6, "HSE06": -100.4, "RPA@r²SCAN": -81.3}, {"member": "n = 1 (Zr30Al2O63)", "note": "The polar phase isn't kept in r²SCAN. Its own record lists a doubt. The cell that is listed as the polar phase is strongly distorted, and lies 26% of the way to the tetragonal phase.", "PBEsol": -73.5, "LDA": -61.6, "HSE06": -88.8}, {"member": "n = 2 (Zr28Al4O62)", "note": "No value, as the polar phase distorted past our own limits for counting it as that phase, or changed its variant."}]}, {"quantity": "the best-oriented polar phase's energy over that of the polar phase in the film's named orientation, in meV per formula unit", "methods_and_checks": ["DFT, from structures that the learned potential PET-MAD proposed. Each semilocal functional has its own relaxations, and any other method is a single point on those of r²SCAN+rVV10. A film is a bulk cell, strained from its own composition's stress-free polar phase. This phase takes its lowest orientation on that plane in r²SCAN+rVV10, while the polar one that it's set against isn't turned. The other methods mostly keep that orientation, which needn't be their lowest. The nearest checks against measurements follow, for r²SCAN+rVV10. The tetragonal phase's energy over the monoclinic's at 0 K, against the heats of that change in hot HfO2 and ZrO2: 28% too high on 2 values (mark 30%); the change is 98% off. This missed our marks. Whether the dopants with which one lab found a high remanent polarisation (Y, La, Sr, Ba, Nd, Sm and Er) favour polar over monoclinic HfO2, at 6.25%, more than those with a low one (Al, Ga, In, Mg, Co and Ni): 42 of 42 pairs go the right way. This met our marks. The order within either group wasn't tested. Which way HfO2's phases move with more Y, Sr, Ba, Mg or Ce, against experiment: 5 of 6 go the right way. This met our marks. The wrong one is Mg's."], "members": [{"member": "n = 0 (Zr32O64)", "r²SCAN+rVV10": -11.3, "r²SCAN": -11.4, "PBEsol": -10.3, "LDA": -9.6, "HSE06": -12.4, "RPA@r²SCAN": -14.8}, {"member": "n = 1 (Zr30Al2O63)", "note": "The polar phase isn't kept in r²SCAN. Its own record lists a doubt. The cell that is listed as the polar phase is strongly distorted, and lies 26% of the way to the tetragonal phase.", "PBEsol": -10.1, "LDA": -10.0, "HSE06": -11.8}, {"member": "n = 2 (Zr28Al4O62)", "note": "No value, as the polar phase distorted past our own limits for counting it as that phase, or changed its variant."}]}, {"quantity": "the polar phase's gap, in eV", "methods_and_checks": ["DFT, from structures that the learned potential PET-MAD proposed. Each semilocal functional has its own relaxations, and any other method is a single point on those of r²SCAN+rVV10. A film is a bulk cell, strained from its own composition's stress-free polar phase. The gap counts a defect's level. The nearest checks against measurements follow. The HSE06 gap, against a film of Hf0.5Zr0.5O2: 6% too high on 1 value (mark 10%). This met our marks."], "members": [{"member": "n = 0 (Zr32O64)", "r²SCAN+rVV10": 4.4, "r²SCAN": 4.44, "PBEsol": 3.88, "LDA": 3.87, "HSE06": 5.52, "G₀W₀@r²SCAN": 5.74}, {"member": "n = 1 (Zr30Al2O63)", "note": "The polar phase isn't kept in r²SCAN. Its own record lists a doubt. The cell that is listed as the polar phase is strongly distorted, and lies 26% of the way to the tetragonal phase.", "r²SCAN+rVV10": 3.93, "PBEsol": 3.51, "LDA": 3.5, "HSE06": 5.05}, {"member": "n = 2 (Zr28Al4O62)", "note": "No value, as the polar phase distorted past our own limits for counting it as that phase, or changed its variant."}], "agreement": {"margin": 0.03, "all methods": {"on_each_member's_sign": {"agree": 2, "disagree": 0}, "on_each_pair's_order": {"agree": 1, "disagree": 0}}, "PBEsol against r²SCAN+rVV10": {"on_each_member's_sign": {"agree": 2, "disagree": 0}, "on_each_pair's_order": {"agree": 1, "disagree": 0}, "mean_difference": -0.47, "mean_absolute_difference_as_percent_of_the_mean_size": 11.3, "mean_absolute_difference_in_changes_between_members_as_percent_of_their_mean_size": 21.3}, "LDA against r²SCAN+rVV10": {"on_each_member's_sign": {"agree": 2, "disagree": 0}, "on_each_pair's_order": {"agree": 1, "disagree": 0}, "mean_difference": -0.48, "mean_absolute_difference_as_percent_of_the_mean_size": 11.5, "mean_absolute_difference_in_changes_between_members_as_percent_of_their_mean_size": 21.3}, "HSE06 against r²SCAN+rVV10": {"on_each_member's_sign": {"agree": 2, "disagree": 0}, "on_each_pair's_order": {"agree": 1, "disagree": 0}, "mean_difference": 1.12, "mean_absolute_difference_as_percent_of_the_mean_size": 26.9, "mean_absolute_difference_in_changes_between_members_as_percent_of_their_mean_size": 0.0}}}, {"quantity": "the barrier to uniform reversal across the cation planes, in meV per formula unit", "methods_and_checks": ["DFT, from structures that the learned potential PET-MAD proposed. Each semilocal functional has its own relaxations, and any other method is a single point on those of r²SCAN+rVV10. A film is a bulk cell, strained from its own composition's stress-free polar phase. A barrier is its top over the starting state, so it leaves out the larger climb from any lower structure on the way. Barriers have no measured values. The nearest checks against measurements follow, for r²SCAN+rVV10. The steepest slope of a uniform reversal's energy against its polarisation, on the route where it's least, against the coercive fields along c of (111) HfO2 films with Ce, Y or Zr: 7.7 times as large on 5 values (mark 50%). This missed our marks. Films switch by nuclei and moving walls."], "members": [{"member": "n = 0 (Zr32O64)", "r²SCAN+rVV10": 137.0, "r²SCAN": 157.2, "PBEsol": 140.4, "LDA": 126.2, "HSE06": 180.5, "RPA@r²SCAN": 146.0}, {"member": "n = 1 (Zr30Al2O63)", "note": "The polar phase isn't kept in r²SCAN. Its own record lists a doubt. The cell that is listed as the polar phase is strongly distorted, and lies 26% of the way to the tetragonal phase. In PBEsol, the reversed state of the route across the cation planes distorted past our own limits for counting it as that phase, or changed its variant.", "LDA": 143.5, "HSE06": 192.5}, {"member": "n = 2 (Zr28Al4O62)", "note": "No value, as the polar phase distorted past our own limits for counting it as that phase, or changed its variant."}]}, {"quantity": "the polarisation that reverses across the cation planes, in μC/cm²", "methods_and_checks": ["DFT, from structures that the learned potential PET-MAD proposed. Each semilocal functional has its own relaxations, and any other method is a single point on those of r²SCAN+rVV10. A film is a bulk cell, strained from its own composition's stress-free polar phase. The nearest checks against measurements follow, for r²SCAN+rVV10. The polarisation by the tetragonal route, against spontaneous ones inferred from Y-doped HfO2 films: 12% off on 3 values (mark 20%). This met our marks. That polarisation, against √3 times the remanent one of (111) HfO2 films with Ce, Y or Zr: 2.1 times as large on 5 values (mark 20%); the changes are 46% off; 2 of 2 go the right way. This missed our marks. A remanent value counts only the part of a film that is polar and switches."], "members": [{"member": "n = 0 (Zr32O64)", "r²SCAN+rVV10": 70.0, "r²SCAN": 72.2, "PBEsol": 69.5, "LDA": 67.5}, {"member": "n = 1 (Zr30Al2O63)", "note": "The polar phase isn't kept in r²SCAN. Its own record lists a doubt. The cell that is listed as the polar phase is strongly distorted, and lies 26% of the way to the tetragonal phase. In PBEsol, the reversed state of the route across the cation planes distorted past our own limits for counting it as that phase, or changed its variant.", "LDA": 77.8}, {"member": "n = 2 (Zr28Al4O62)", "note": "No value, as the polar phase distorted past our own limits for counting it as that phase, or changed its variant."}]}]}